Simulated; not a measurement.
{"formula": "V6PtAl5", "space_group": "Immm", "property": "plasma frequency and Fermi velocity", "method": {"name": "r²SCAN", "program": "The DFT code and BoltzTraP2 26.3.1", "known_error": "In our tests on 28 metals, its plasma frequencies missed the measured ones by 13% in the median and were mostly too high, most of all in the magnets Fe and FeSn, at 1.7 and 2.6 times the measured."}, "notes": ["BoltzTraP2 interpolated the bands from 192 irreducible k-points. The sums over the Fermi surface are at 300 K, without spin–orbit coupling. The plasma frequency is Drude's, unscreened. All electrons are taken to have one mean free path λ, which isn't calculated. Correlations that make electrons heavier are left out.", "These are the figures of the magnetic order that is given, and can change much with that order.", "The remaining notes are on the crystal's structure and ground state.", "r²SCAN can give a metal moments that are too large, or that the real one lacks, and can choose the wrong order.", "r²SCAN's large moments on V made several metals' volumes over 5% too large in our tests."], "structure": {"cell": {"a": 3.986, "b": 8.19, "c": 10.658}, "sites": [["V", "4g", 0, 0.2696, 0], ["V", "8l", 0, 0.2399, 0.3307], ["Pt", "2b", 0, 0.5, 0.5], ["Al", "2c", 0.5, 0.5, 0], ["Al", "4i", 0, 0, 0.1473], ["Al", "4j", 0.5, 0, 0.3229]], "relaxed_in": "r²SCAN", "starting_structure": "a calculated one from the Alexandria database"}, "values": {"plasma_frequency_eV": 2.76, "rms_fermi_velocity_1e5_m_per_s": 3.48, "resistivity_times_mean_free_path_1e-16_ohm_m2": 23.5, "lowest_plasma_frequency_eV": 2.11, "highest_plasma_frequency_eV": 3.53, "resistivity_times_mean_free_path_along_best_axis_1e-16_ohm_m2": 14.3, "resistivity_times_mean_free_path_along_worst_axis_1e-16_ohm_m2": 40.1}, "ground_state": {"method": "r²SCAN", "program": "dft", "energy_above_hull_meV_per_atom": 21, "magnetic_order": "antiferromagnetic"}, "notes_on_the_results": {"notes": ["The plasma frequency is 3.53 eV along a, 2.45 along b and 2.11 along c, with a root mean square of 2.76. On their own k-mesh, these sums have 0.35 states per eV and atom at the Fermi level.", "The resistivity times λ is 14.3 × 10⁻¹⁶ Ω m² along a, 30.8 along b and 40.1 along c, with a harmonic mean of 23.5."]}, "run_times": {"this_property": ["r²SCAN single point with band energies, 3 runs (12 atoms, 540 k-points, spin-polarised): from 30 s (bands at 78 k-points) to 59 s (bands at 320 k-points) on 16 vCPUs (AMD EPYC), summing to 2.2 min.", "BoltzTraP2, band interpolation and Boltzmann transport, 2 runs (12 atoms, 8 bands): 3 s (192 irreducible k-points) and 4 s (78 irreducible k-points) on 4 vCPUs (AMD EPYC).", "Together these used 35 vCPU-minutes."]}}